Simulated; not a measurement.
{"material": "amorphous Ba₀.₇B₀.₃O₁.₁₅ on 4H-SiC", "family": "amorphous insulators on GaN and silicon carbide", "design": {"channel": "4H-SiC", "host": "Ba", "guest": "B", "share": 0.3, "nitrogen": 0}, "what": "one periodic stack of amorphous Ba₀.₇B₀.₃O₁.₁₅ and 4H-SiC(0001), with two interfaces", "formula": "Ba28B12C120H24O58Si120", "method": "Quenched from the melt with the learned potential PET-MAD, and partly relaxed in r²SCAN with the channel's inner planes held. The barriers use this stack's line-up, HSE06 edges for the channel, and dielectric-dependent PBE0 edges for the vibrating glass. The channel is two mirrored halves, whose backs are capped with hydrogen and face each other across a gap.", "check_against_measurements": {"summary": "Barriers for holes were compared with 18 photoemission values from three groups, mostly of simple oxides on GaN. A change of insulator within one group's values was 0.63 eV off, against 1.03 eV for predicting no change, but among the metal oxides alone it was hardly better than predicting no change. Barriers for electrons failed the same check (1.6 eV off, no better than no change), and oxynitrides, the interface's own dipole and the other properties are unchecked.", "properties": {"barrier for holes": {"bar": "missed, with an error in a change of 0.63 eV, where 0.5 was allowed and predicting no change gives 1.03", "least_change_taken_as_resolved": "0.65 eV"}}, "failed": {"barrier for electrons": "an error in a change of 1.63 eV, against a bar of 0.50 and 1.60 for predicting no change"}}, "known_limit": "Against 12 measured cases on GaN and SiC, ten of this method's conduction edges were within about 0.8 eV, as often high as low. MgO's was about 3 eV too low, and that of an oxide of Al and Ti 1.5 eV too high. So a change in the barrier for electrons between insulators was no better than predicting none.", "caveats": ["By our own rule, a cell is partly crystallised if its cations' strongest Bragg peak is over half a perfect crystal's. Glassy ones have 0.15 to 0.4 of it, and some lie between.", "The hybrid's gaps of these glasses can miss those of real films by about 2 eV either way. Silica's is 9.9 eV against a measured 8.9 (Afanas'ev and Stesmans, 2000), and MgO's barriers on GaN are 2.3 eV for holes and 0.1 for electrons, against a measured 1.2 and 2.8 (Supardan and colleagues, 2019)."], "quench_ps": 13.8, "partly_crystallised": false, "strongest_bragg_peak_of_the_cations": 0.225, "barriers_ev": {"electrons": -0.466, "holes": 2.399}, "r2scan_gap_at_one_k_point_ev": 1.495, "largest_force_left_ev_angstrom": 0.194, "structure_from_learned_potential": {"lattice_angstrom": [[9.228, 5.328, 0.0], [-9.228, 5.328, 0.0], [0.0, 0.0, 49.363]], "sites_fractional": [["Si", 0.0065, 0.5059, 0.5544], ["Si", 0.167, 0.8414, 0.5557], ["Si", 0.003, 0.9993, 0.5533], ["Si", 0.1622, 0.329, 0.5574], ["Si", 0.3315, 0.6673, 0.5542], ["Si", 0.3277, 0.164, 0.5525], ["Si", 0.4968, 0.4958, 0.5581], ["Si", 0.6676, 0.8338, 0.5583], ["Si", 0.5036, 0.0065, 0.5541], ["Si", 0.6683, 0.3308, 0.5549], ["Si", 0.8363, 0.6665, 0.557], ["Si", 0.8297, 0.1695, 0.5545], ["C", 0.1685, 0.6734, 0.5421], ["C", 0.3346, 0.0003, 0.5415], ["C", 0.1647, 0.1687, 0.5408], ["C", 0.3313, 0.4984, 0.5439], ["C", 0.5013, 0.8349, 0.5437], ["C", 0.5004, 0.3326, 0.5433], ["C", 0.6656, 0.6655, 0.5445], ["C", 0.8333, 0.0012, 0.5438], ["C", 0.6672, 0.168, 0.5404], ["C", 0.8351, 0.4991, 0.5432], ["C", 0.9993, 0.8317, 0.5416], ["C", 0.9996, 0.335, 0.5431], ["Si", 0.1668, 0.6684, 0.504], ["Si", 0.3333, 0.9995, 0.5037], ["Si", 0.1661, 0.1676, 0.5036], ["Si", 0.3331, 0.4992, 0.505], ["Si", 0.5006, 0.8333, 0.5047], ["Si", 0.5004, 0.3338, 0.5045], ["Si", 0.6662, 0.6666, 0.5055], ["Si", 0.8329, 0.9997, 0.5047], ["Si", 0.6668, 0.1672, 0.5033], ["Si", 0.8336, 0.4998, 0.5045], ["Si", 0.9997, 0.8325, 0.504], ["Si", 0.0, 0.3335, 0.5045], ["C", 0.1667, 0.5, 0.4915], ["C", 0.3333, 0.8333, 0.4915], ["C", 0.1667, 1.0, 0.4915], ["C", 0.3333, 0.3333, 0.4915], ["C", 0.5, 0.6667, 0.4915], ["C", 0.5, 0.1667, 0.4915], ["C", 0.6667, 0.5, 0.4915], ["C", 0.8333, 0.8333, 0.4915], ["C", 0.6667, 1.0, 0.4915], ["C", 0.8333, 0.3333, 0.4915], ["C", 0.0, 0.6667, 0.4915], ["C", 0.0, 0.1667, 0.4915], ["Si", 0.1667, 0.5, 0.4531], ["Si", 0.3333, 0.8333, 0.4531], ["Si", 0.1667, 1.0, 0.4531], ["Si", 0.3333, 0.3333, 0.4531], ["Si", 0.5, 0.6667, 0.4531], ["Si", 0.5, 0.1667, 0.4531], ["Si", 0.6667, 0.5, 0.4531], ["Si", 0.8333, 0.8333, 0.4531], ["Si", 0.6667, 1.0, 0.4531], ["Si", 0.8333, 0.3333, 0.4531], ["Si", 0.0, 0.6667, 0.4531], ["Si", 0.0, 0.1667, 0.4531], ["C", 0.1667, 0.6667, 0.4404], ["C", 0.3333, 0.0, 0.4404], ["C", 0.1667, 0.1667, 0.4404], ["C", 0.3333, 0.5, 0.4404], ["C", 0.5, 0.8333, 0.4404], ["C", 0.5, 0.3333, 0.4404], ["C", 0.6667, 0.6667, 0.4404], ["C", 0.8333, 0.0, 0.4404], ["C", 0.6667, 0.1667, 0.4404], ["C", 0.8333, 0.5, 0.4404], ["C", 0.0, 0.8333, 0.4404], ["C", 0.0, 0.3333, 0.4404], ["Si", 0.1667, 0.6667, 0.4021], ["Si", 0.3333, 0.0, 0.4021], ["Si", 0.1667, 0.1667, 0.4021], ["Si", 0.3333, 0.5, 0.4021], ["Si", 0.5, 0.8333, 0.4021], ["Si", 0.5, 0.3333, 0.4021], ["Si", 0.6667, 0.6667, 0.4021], ["Si", 0.8333, 0.0, 0.4021], ["Si", 0.6667, 0.1667, 0.4021], ["Si", 0.8333, 0.5, 0.4021], ["Si", 0.0, 0.8333, 0.4021], ["Si", 0.0, 0.3333, 0.4021], ["C", 1.0, 0.5, 0.3895], ["C", 0.1667, 0.8333, 0.3895], ["C", 0.0, 0.0, 0.3895], ["C", 0.1667, 0.3333, 0.3895], ["C", 0.3333, 0.6667, 0.3895], ["C", 0.3333, 0.1667, 0.3895], ["C", 0.5, 0.5, 0.3895], ["C", 0.6667, 0.8333, 0.3895], ["C", 0.5, 1.0, 0.3895], ["C", 0.6667, 0.3333, 0.3895], ["C", 0.8333, 0.6667, 0.3895], ["C", 0.8333, 0.1667, 0.3895], ["Si", 1.0, 0.5, 0.3511], ["Si", 0.1667, 0.8333, 0.3511], ["Si", 0.0, 0.0, 0.3511], ["Si", 0.1667, 0.3333, 0.3511], ["Si", 0.3333, 0.6667, 0.3511], ["Si", 0.3333, 0.1667, 0.3511], ["Si", 0.5, 0.5, 0.3511], ["Si", 0.6667, 0.8333, 0.3511], ["Si", 0.5, 1.0, 0.3511], ["Si", 0.6667, 0.3333, 0.3511], ["Si", 0.8333, 0.6667, 0.3511], ["Si", 0.8333, 0.1667, 0.3511], ["C", 0.1667, 0.6667, 0.3384], ["C", 0.3333, 0.0, 0.3384], ["C", 0.1667, 0.1667, 0.3384], ["C", 0.3333, 0.5, 0.3384], ["C", 0.5, 0.8333, 0.3384], ["C", 0.5, 0.3333, 0.3384], ["C", 0.6667, 0.6667, 0.3384], ["C", 0.8333, 0.0, 0.3384], ["C", 0.6667, 0.1667, 0.3384], ["C", 0.8333, 0.5, 0.3384], ["C", 0.0, 0.8333, 0.3384], ["C", 0.0, 0.3333, 0.3384], ["H", 0.1667, 0.6667, 0.3167], ["H", 0.3333, 0.0, 0.3167], ["H", 0.1667, 0.1667, 0.3167], ["H", 0.3333, 0.5, 0.3167], ["H", 0.5, 0.8333, 0.3167], ["H", 0.5, 0.3333, 0.3167], ["H", 0.6667, 0.6667, 0.3167], ["H", 0.8333, 0.0, 0.3167], ["H", 0.6667, 0.1667, 0.3167], ["H", 0.8333, 0.5, 0.3167], ["H", 0.0, 0.8333, 0.3167], ["H", 0.0, 0.3333, 0.3167], ["Si", 0.0056, 0.5083, 0.0002], ["Si", 0.1758, 0.8407, 0.9998], ["Si", 0.9978, 0.0039, 0.9976], ["Si", 0.1641, 0.3434, 0.9996], ["Si", 0.3346, 0.6682, 0.0111], ["Si", 0.331, 0.1694, 0.9984], ["Si", 0.4957, 0.4979, 0.9991], ["Si", 0.661, 0.8232, 0.9987], ["Si", 0.5026, 0.9999, 0.9991], ["Si", 0.6669, 0.3363, 0.9976], ["Si", 0.8357, 0.6677, 0.9988], ["Si", 0.8341, 0.1702, 0.9985], ["C", 0.1695, 0.6722, 0.0146], ["C", 0.3384, 0.006, 0.0125], ["C", 0.1646, 0.172, 0.0114], ["C", 0.3332, 0.5007, 0.0142], ["C", 0.5024, 0.8351, 0.0136], ["C", 0.4992, 0.3337, 0.0118], ["C", 0.6661, 0.663, 0.0125], ["C", 0.8287, 0.9976, 0.0112], ["C", 0.6667, 0.1687, 0.0116], ["C", 0.8346, 0.5014, 0.012], ["C", 0.0037, 0.8376, 0.0113], ["C", 0.9983, 0.3372, 0.0129], ["Si", 0.1657, 0.6675, 0.0526], ["Si", 0.3345, 0.0021, 0.0506], ["Si", 0.1657, 0.1671, 0.0501], ["Si", 0.3333, 0.4984, 0.0523], ["Si", 0.5021, 0.8354, 0.0521], ["Si", 0.5005, 0.3332, 0.0502], ["Si", 0.6673, 0.6659, 0.0505], ["Si", 0.8329, 0.9994, 0.0499], ["Si", 0.6667, 0.1678, 0.0501], ["Si", 0.8326, 0.4994, 0.0503], ["Si", 0.0005, 0.8347, 0.0501], ["Si", 0.9987, 0.3331, 0.0508], ["C", 0.1667, 0.5, 0.0636], ["C", 0.3333, 0.8333, 0.0636], ["C", 0.1667, 1.0, 0.0636], ["C", 0.3333, 0.3333, 0.0636], ["C", 0.5, 0.6667, 0.0636], ["C", 0.5, 0.1667, 0.0636], ["C", 0.6667, 0.5, 0.0636], ["C", 0.8333, 0.8333, 0.0636], ["C", 0.6667, 1.0, 0.0636], ["C", 0.8333, 0.3333, 0.0636], ["C", 0.0, 0.6667, 0.0636], ["C", 0.0, 0.1667, 0.0636], ["Si", 0.1667, 0.5, 0.102], ["Si", 0.3333, 0.8333, 0.102], ["Si", 0.1667, 1.0, 0.102], ["Si", 0.3333, 0.3333, 0.102], ["Si", 0.5, 0.6667, 0.102], ["Si", 0.5, 0.1667, 0.102], ["Si", 0.6667, 0.5, 0.102], ["Si", 0.8333, 0.8333, 0.102], ["Si", 0.6667, 1.0, 0.102], ["Si", 0.8333, 0.3333, 0.102], ["Si", 0.0, 0.6667, 0.102], ["Si", 0.0, 0.1667, 0.102], ["C", 0.1667, 0.6667, 0.1148], ["C", 0.3333, 0.0, 0.1148], ["C", 0.1667, 0.1667, 0.1148], ["C", 0.3333, 0.5, 0.1148], ["C", 0.5, 0.8333, 0.1148], ["C", 0.5, 0.3333, 0.1148], ["C", 0.6667, 0.6667, 0.1148], ["C", 0.8333, 0.0, 0.1148], ["C", 0.6667, 0.1667, 0.1148], ["C", 0.8333, 0.5, 0.1148], ["C", 0.0, 0.8333, 0.1148], ["C", 0.0, 0.3333, 0.1148], ["Si", 0.1667, 0.6667, 0.153], ["Si", 0.3333, 0.0, 0.153], ["Si", 0.1667, 0.1667, 0.153], ["Si", 0.3333, 0.5, 0.153], ["Si", 0.5, 0.8333, 0.153], ["Si", 0.5, 0.3333, 0.153], ["Si", 0.6667, 0.6667, 0.153], ["Si", 0.8333, 0.0, 0.153], ["Si", 0.6667, 0.1667, 0.153], ["Si", 0.8333, 0.5, 0.153], ["Si", 0.0, 0.8333, 0.153], ["Si", 0.0, 0.3333, 0.153], ["C", 1.0, 0.5, 0.1657], ["C", 0.1667, 0.8333, 0.1657], ["C", 0.0, 0.0, 0.1657], ["C", 0.1667, 0.3333, 0.1657], ["C", 0.3333, 0.6667, 0.1657], ["C", 0.3333, 0.1667, 0.1657], ["C", 0.5, 0.5, 0.1657], ["C", 0.6667, 0.8333, 0.1657], ["C", 0.5, 1.0, 0.1657], ["C", 0.6667, 0.3333, 0.1657], ["C", 0.8333, 0.6667, 0.1657], ["C", 0.8333, 0.1667, 0.1657], ["Si", 1.0, 0.5, 0.204], ["Si", 0.1667, 0.8333, 0.204], ["Si", 0.0, 0.0, 0.204], ["Si", 0.1667, 0.3333, 0.204], ["Si", 0.3333, 0.6667, 0.204], ["Si", 0.3333, 0.1667, 0.204], ["Si", 0.5, 0.5, 0.204], ["Si", 0.6667, 0.8333, 0.204], ["Si", 0.5, 1.0, 0.204], ["Si", 0.6667, 0.3333, 0.204], ["Si", 0.8333, 0.6667, 0.204], ["Si", 0.8333, 0.1667, 0.204], ["C", 0.1667, 0.6667, 0.2168], ["C", 0.3333, 0.0, 0.2168], ["C", 0.1667, 0.1667, 0.2168], ["C", 0.3333, 0.5, 0.2168], ["C", 0.5, 0.8333, 0.2168], ["C", 0.5, 0.3333, 0.2168], ["C", 0.6667, 0.6667, 0.2168], ["C", 0.8333, 0.0, 0.2168], ["C", 0.6667, 0.1667, 0.2168], ["C", 0.8333, 0.5, 0.2168], ["C", 0.0, 0.8333, 0.2168], ["C", 0.0, 0.3333, 0.2168], ["H", 0.1667, 0.6667, 0.2385], ["H", 0.3333, 0.0, 0.2385], ["H", 0.1667, 0.1667, 0.2385], ["H", 0.3333, 0.5, 0.2385], ["H", 0.5, 0.8333, 0.2385], ["H", 0.5, 0.3333, 0.2385], ["H", 0.6667, 0.6667, 0.2385], ["H", 0.8333, 0.0, 0.2385], ["H", 0.6667, 0.1667, 0.2385], ["H", 0.8333, 0.5, 0.2385], ["H", 0.0, 0.8333, 0.2385], ["H", 0.0, 0.3333, 0.2385], ["Ba", 0.4508, 0.2319, 0.6232], ["O", 0.9269, 0.9401, 0.8108], ["O", 0.6288, 0.3602, 0.8324], ["O", 0.3346, 0.4354, 0.6974], ["Ba", 0.7477, 0.9721, 0.9327], ["Ba", 0.4849, 0.8634, 0.6281], ["O", 0.6054, 0.7775, 0.663], ["O", 0.8123, 0.2265, 0.7166], ["B", 0.1594, 0.4557, 0.8507], ["Ba", 0.9188, 0.0755, 0.6226], ["O", 0.4644, 0.4865, 0.9672], ["Ba", 0.586, 0.1691, 0.6876], ["B", 0.6666, 0.1665, 0.5983], ["O", 0.9809, 0.9501, 0.7008], ["O", 0.3093, 0.6651, 0.588], ["O", 0.666, 0.3388, 0.9644], ["O", 0.1556, 0.1303, 0.7572], ["O", 0.4742, 0.388, 0.6644], ["Ba", 0.9001, 0.5797, 0.8597], ["Ba", 0.1199, 0.8194, 0.6501], ["B", 0.1634, 0.0101, 0.5972], ["Ba", 0.9268, 0.9617, 0.8665], ["O", 0.837, 0.6668, 0.966], ["O", 0.8158, 0.8017, 0.9058], ["Ba", 0.9482, 0.3544, 0.7888], ["B", 0.8166, 0.1838, 0.8863], ["O", 0.0417, 0.4406, 0.8412], ["Ba", 0.161, 0.2291, 0.9351], ["O", 0.6713, 0.305, 0.5884], ["O", 0.1258, 0.6171, 0.7678], ["O", 0.0201, 0.7649, 0.7555], ["O", 0.8485, 0.6596, 0.5891], ["Ba", 0.8934, 0.386, 0.9343], ["Ba", 0.5299, 0.0927, 0.8607], ["O", 0.7793, 0.7251, 0.8365], ["B", 0.1355, 0.7555, 0.764], ["O", 0.4478, 0.3114, 0.7983], ["Ba", 0.7656, 0.7066, 0.6925], ["Ba", 0.5108, 0.5398, 0.8264], ["B", 0.2448, 0.5887, 0.769], ["O", 0.7408, 0.0563, 0.8717], ["O", 0.9405, 0.2106, 0.9003], ["Ba", 0.2704, 0.4308, 0.6343], ["O", 0.1732, 0.8746, 0.5889], ["O", 0.6585, 0.159, 0.6274], ["O", 0.2931, 0.1365, 0.5847], ["Ba", 0.215, 0.99, 0.7212], ["O", 0.041, 0.5472, 0.9686], ["O", 0.5066, 0.9765, 0.9665], ["O", 0.5068, 0.128, 0.8097], ["O", 0.2669, 0.877, 0.7691], ["Ba", 0.8921, 0.4269, 0.633], ["Ba", 0.5279, 0.922, 0.7791], ["O", 0.9937, 0.0103, 0.9644], ["O", 0.6002, 0.004, 0.7286], ["Ba", 0.2955, 0.6971, 0.9451], ["O", 0.3684, 0.9233, 0.6769], ["O", 0.4189, 0.269, 0.7078], ["O", 0.6284, 0.7911, 0.9667], ["O", 0.028, 0.9956, 0.5859], ["O", 0.0226, 0.2917, 0.6533], ["B", 0.7945, 0.8146, 0.8145], ["Ba", 0.0399, 0.2203, 0.6997], ["O", 0.6678, 0.8408, 0.5913], ["O", 0.2178, 0.4711, 0.7845], ["Ba", 0.0315, 0.8346, 0.9339], ["B", 0.7372, 0.1199, 0.7353], ["Ba", 0.2106, 0.0373, 0.8002], ["O", 0.32, 0.1638, 0.9654], ["O", 0.1817, 0.6268, 0.6283], ["B", 0.1896, 0.8141, 0.8868], ["B", 0.41, 0.3656, 0.6897], ["O", 0.2773, 0.4699, 0.8593], ["Ba", 0.4311, 0.7513, 0.7017], ["O", 0.6778, 0.7798, 0.7975], ["O", 0.1697, 0.381, 0.9676], ["Ba", 0.8919, 0.9293, 0.7575], ["Ba", 0.3617, 0.3815, 0.7531], ["O", 0.4852, 0.4748, 0.5909], ["O", 0.7525, 0.2711, 0.8892], ["O", 0.5305, 0.0403, 0.5871], ["Ba", 0.6801, 0.6461, 0.6233], ["O", 0.1062, 0.6774, 0.8992], ["O", 0.3667, 0.6645, 0.7541], ["Ba", 0.4763, 0.1265, 0.9353], ["O", 0.8421, 0.1807, 0.9658], ["O", 0.3215, 0.9141, 0.8987], ["B", 0.5334, 0.2698, 0.8128], ["O", 0.1297, 0.8506, 0.8653], ["O", 0.7942, 0.1223, 0.7608], ["B", 0.1765, 0.6111, 0.6011], ["O", 0.0441, 0.532, 0.5879], ["O", 0.2034, 0.8409, 0.9678], ["O", 0.1691, 0.0376, 0.6253], ["O", 0.8626, 0.622, 0.6588], ["Ba", 0.6407, 0.573, 0.9335], ["O", 0.1452, 0.3159, 0.5899], ["O", 0.8008, 0.1726, 0.5877]]}, "structure_after_r2scan": {"lattice_angstrom": [[9.228, 5.328, 0.0], [-9.228, 5.328, 0.0], [0.0, 0.0, 49.363]], "sites_fractional": [["Si", 0.0058, 0.5043, 0.5541], ["Si", 0.1669, 0.8407, 0.5558], ["Si", 0.003, 0.999, 0.5533], ["Si", 0.161, 0.3283, 0.5565], ["Si", 0.331, 0.6653, 0.5534], ["Si", 0.3282, 0.1642, 0.553], ["Si", 0.4953, 0.4943, 0.5579], ["Si", 0.6674, 0.8317, 0.558], ["Si", 0.503, 0.0044, 0.5538], ["Si", 0.6678, 0.329, 0.5553], ["Si", 0.8367, 0.6657, 0.557], ["Si", 0.8303, 0.1678, 0.5543], ["C", 0.168, 0.6727, 0.5421], ["C", 0.3347, 0.0003, 0.5418], ["C", 0.1651, 0.1678, 0.5409], ["C", 0.3309, 0.4973, 0.5433], ["C", 0.5008, 0.8335, 0.5437], ["C", 0.5005, 0.3316, 0.5436], ["C", 0.6655, 0.6639, 0.5446], ["C", 0.8334, 1.0, 0.5438], ["C", 0.667, 0.1668, 0.5406], ["C", 0.8343, 0.4979, 0.5435], ["C", 0.9992, 0.8314, 0.5418], ["C", 0.9986, 0.3339, 0.5426], ["Si", 0.1666, 0.6684, 0.5039], ["Si", 0.3333, 0.9995, 0.5038], ["Si", 0.1663, 0.1674, 0.5036], ["Si", 0.3331, 0.499, 0.5047], ["Si", 0.5005, 0.8331, 0.5046], ["Si", 0.5004, 0.3334, 0.5046], ["Si", 0.6663, 0.6662, 0.5055], ["Si", 0.8331, 0.9995, 0.5047], ["Si", 0.6668, 0.1671, 0.5034], ["Si", 0.8332, 0.4994, 0.5046], ["Si", 0.9997, 0.8324, 0.5041], ["Si", 0.9997, 0.3332, 0.5042], ["C", 0.1667, 0.5, 0.4915], ["C", 0.3333, 0.8333, 0.4915], ["C", 0.1667, 1.0, 0.4915], ["C", 0.3333, 0.3333, 0.4915], ["C", 0.5, 0.6667, 0.4915], ["C", 0.5, 0.1667, 0.4915], ["C", 0.6667, 0.5, 0.4915], ["C", 0.8333, 0.8333, 0.4915], ["C", 0.6667, 1.0, 0.4915], ["C", 0.8333, 0.3333, 0.4915], ["C", 0.0, 0.6667, 0.4915], ["C", 0.0, 0.1667, 0.4915], ["Si", 0.1667, 0.5, 0.4531], ["Si", 0.3333, 0.8333, 0.4531], ["Si", 0.1667, 1.0, 0.4531], ["Si", 0.3333, 0.3333, 0.4531], ["Si", 0.5, 0.6667, 0.4531], ["Si", 0.5, 0.1667, 0.4531], ["Si", 0.6667, 0.5, 0.4531], ["Si", 0.8333, 0.8333, 0.4531], ["Si", 0.6667, 1.0, 0.4531], ["Si", 0.8333, 0.3333, 0.4531], ["Si", 0.0, 0.6667, 0.4531], ["Si", 0.0, 0.1667, 0.4531], ["C", 0.1667, 0.6667, 0.4404], ["C", 0.3333, 0.0, 0.4404], ["C", 0.1667, 0.1667, 0.4404], ["C", 0.3333, 0.5, 0.4404], ["C", 0.5, 0.8333, 0.4404], ["C", 0.5, 0.3333, 0.4404], ["C", 0.6667, 0.6667, 0.4404], ["C", 0.8333, 0.0, 0.4404], ["C", 0.6667, 0.1667, 0.4404], ["C", 0.8333, 0.5, 0.4404], ["C", 0.0, 0.8333, 0.4404], ["C", 0.0, 0.3333, 0.4404], ["Si", 0.1667, 0.6667, 0.4021], ["Si", 0.3333, 0.0, 0.4021], ["Si", 0.1667, 0.1667, 0.4021], ["Si", 0.3333, 0.5, 0.4021], ["Si", 0.5, 0.8333, 0.4021], ["Si", 0.5, 0.3333, 0.4021], ["Si", 0.6667, 0.6667, 0.4021], ["Si", 0.8333, 0.0, 0.4021], ["Si", 0.6667, 0.1667, 0.4021], ["Si", 0.8333, 0.5, 0.4021], ["Si", 0.0, 0.8333, 0.4021], ["Si", 0.0, 0.3333, 0.4021], ["C", 1.0, 0.5, 0.3895], ["C", 0.1667, 0.8333, 0.3895], ["C", 0.0, 0.0, 0.3895], ["C", 0.1667, 0.3333, 0.3895], ["C", 0.3333, 0.6667, 0.3895], ["C", 0.3333, 0.1667, 0.3895], ["C", 0.5, 0.5, 0.3895], ["C", 0.6667, 0.8333, 0.3895], ["C", 0.5, 1.0, 0.3895], ["C", 0.6667, 0.3333, 0.3895], ["C", 0.8333, 0.6667, 0.3895], ["C", 0.8333, 0.1667, 0.3895], ["Si", 1.0, 0.5, 0.3511], ["Si", 0.1667, 0.8333, 0.3511], ["Si", 0.0, 0.0, 0.3511], ["Si", 0.1667, 0.3333, 0.3511], ["Si", 0.3333, 0.6667, 0.3511], ["Si", 0.3333, 0.1667, 0.3511], ["Si", 0.5, 0.5, 0.3511], ["Si", 0.6667, 0.8333, 0.3511], ["Si", 0.5, 1.0, 0.3511], ["Si", 0.6667, 0.3333, 0.3511], ["Si", 0.8333, 0.6667, 0.3511], ["Si", 0.8333, 0.1667, 0.3511], ["C", 0.1667, 0.6667, 0.3384], ["C", 0.3333, 0.0, 0.3384], ["C", 0.1667, 0.1667, 0.3384], ["C", 0.3333, 0.5, 0.3384], ["C", 0.5, 0.8333, 0.3384], ["C", 0.5, 0.3333, 0.3384], ["C", 0.6667, 0.6667, 0.3384], ["C", 0.8333, 0.0, 0.3384], ["C", 0.6667, 0.1667, 0.3384], ["C", 0.8333, 0.5, 0.3384], ["C", 0.0, 0.8333, 0.3384], ["C", 0.0, 0.3333, 0.3384], ["H", 0.1667, 0.6667, 0.3167], ["H", 0.3333, 0.0, 0.3167], ["H", 0.1667, 0.1667, 0.3167], ["H", 0.3333, 0.5, 0.3167], ["H", 0.5, 0.8333, 0.3167], ["H", 0.5, 0.3333, 0.3167], ["H", 0.6667, 0.6667, 0.3167], ["H", 0.8333, 0.0, 0.3167], ["H", 0.6667, 0.1667, 0.3167], ["H", 0.8333, 0.5, 0.3167], ["H", 0.0, 0.8333, 0.3167], ["H", 0.0, 0.3333, 0.3167], ["Si", 0.0016, 0.5078, 0.9999], ["Si", 0.1769, 0.8387, 0.0002], ["Si", 0.0006, 0.0005, 0.9974], ["Si", 0.1609, 0.34, 0.9991], ["Si", 0.3333, 0.6665, 0.0114], ["Si", 0.3361, 0.1674, 0.9989], ["Si", 0.4944, 0.4968, 0.999], ["Si", 0.6578, 0.8224, 0.9991], ["Si", 0.5007, 0.9983, 0.0006], ["Si", 0.6694, 0.3356, 0.998], ["Si", 0.8317, 0.6672, 0.9995], ["Si", 0.8298, 0.1634, 0.9981], ["C", 0.1676, 0.669, 0.0145], ["C", 0.3373, 0.004, 0.0134], ["C", 0.1667, 0.1707, 0.0106], ["C", 0.3308, 0.4981, 0.0137], ["C", 0.5007, 0.8335, 0.0144], ["C", 0.5012, 0.334, 0.0118], ["C", 0.663, 0.6623, 0.0127], ["C", 0.8301, 0.9952, 0.0108], ["C", 0.6667, 0.1671, 0.0119], ["C", 0.8332, 0.5017, 0.0123], ["C", 0.0035, 0.835, 0.0113], ["C", 0.9949, 0.3344, 0.0121], ["Si", 0.1654, 0.6669, 0.0526], ["Si", 0.3342, 0.0017, 0.051], ["Si", 0.166, 0.1669, 0.0498], ["Si", 0.3329, 0.4981, 0.0522], ["Si", 0.5015, 0.8347, 0.0525], ["Si", 0.5011, 0.3335, 0.0502], ["Si", 0.6665, 0.6655, 0.0506], ["Si", 0.8331, 0.9987, 0.0498], ["Si", 0.6668, 0.1676, 0.0503], ["Si", 0.8324, 0.4993, 0.0505], ["Si", 0.0007, 0.8344, 0.0501], ["Si", 0.9979, 0.3325, 0.0504], ["C", 0.1667, 0.5, 0.0636], ["C", 0.3333, 0.8333, 0.0636], ["C", 0.1667, 1.0, 0.0636], ["C", 0.3333, 0.3333, 0.0636], ["C", 0.5, 0.6667, 0.0636], ["C", 0.5, 0.1667, 0.0636], ["C", 0.6667, 0.5, 0.0636], ["C", 0.8333, 0.8333, 0.0636], ["C", 0.6667, 1.0, 0.0636], ["C", 0.8333, 0.3333, 0.0636], ["C", 0.0, 0.6667, 0.0636], ["C", 0.0, 0.1667, 0.0636], ["Si", 0.1667, 0.5, 0.102], ["Si", 0.3333, 0.8333, 0.102], ["Si", 0.1667, 1.0, 0.102], ["Si", 0.3333, 0.3333, 0.102], ["Si", 0.5, 0.6667, 0.102], ["Si", 0.5, 0.1667, 0.102], ["Si", 0.6667, 0.5, 0.102], ["Si", 0.8333, 0.8333, 0.102], ["Si", 0.6667, 1.0, 0.102], ["Si", 0.8333, 0.3333, 0.102], ["Si", 0.0, 0.6667, 0.102], ["Si", 0.0, 0.1667, 0.102], ["C", 0.1667, 0.6667, 0.1148], ["C", 0.3333, 0.0, 0.1148], ["C", 0.1667, 0.1667, 0.1148], ["C", 0.3333, 0.5, 0.1148], ["C", 0.5, 0.8333, 0.1148], ["C", 0.5, 0.3333, 0.1148], ["C", 0.6667, 0.6667, 0.1148], ["C", 0.8333, 0.0, 0.1148], ["C", 0.6667, 0.1667, 0.1148], ["C", 0.8333, 0.5, 0.1148], ["C", 0.0, 0.8333, 0.1148], ["C", 0.0, 0.3333, 0.1148], ["Si", 0.1667, 0.6667, 0.153], ["Si", 0.3333, 0.0, 0.153], ["Si", 0.1667, 0.1667, 0.153], ["Si", 0.3333, 0.5, 0.153], ["Si", 0.5, 0.8333, 0.153], ["Si", 0.5, 0.3333, 0.153], ["Si", 0.6667, 0.6667, 0.153], ["Si", 0.8333, 0.0, 0.153], ["Si", 0.6667, 0.1667, 0.153], ["Si", 0.8333, 0.5, 0.153], ["Si", 0.0, 0.8333, 0.153], ["Si", 0.0, 0.3333, 0.153], ["C", 1.0, 0.5, 0.1657], ["C", 0.1667, 0.8333, 0.1657], ["C", 0.0, 0.0, 0.1657], ["C", 0.1667, 0.3333, 0.1657], ["C", 0.3333, 0.6667, 0.1657], ["C", 0.3333, 0.1667, 0.1657], ["C", 0.5, 0.5, 0.1657], ["C", 0.6667, 0.8333, 0.1657], ["C", 0.5, 1.0, 0.1657], ["C", 0.6667, 0.3333, 0.1657], ["C", 0.8333, 0.6667, 0.1657], ["C", 0.8333, 0.1667, 0.1657], ["Si", 1.0, 0.5, 0.204], ["Si", 0.1667, 0.8333, 0.204], ["Si", 0.0, 0.0, 0.204], ["Si", 0.1667, 0.3333, 0.204], ["Si", 0.3333, 0.6667, 0.204], ["Si", 0.3333, 0.1667, 0.204], ["Si", 0.5, 0.5, 0.204], ["Si", 0.6667, 0.8333, 0.204], ["Si", 0.5, 1.0, 0.204], ["Si", 0.6667, 0.3333, 0.204], ["Si", 0.8333, 0.6667, 0.204], ["Si", 0.8333, 0.1667, 0.204], ["C", 0.1667, 0.6667, 0.2168], ["C", 0.3333, 0.0, 0.2168], ["C", 0.1667, 0.1667, 0.2168], ["C", 0.3333, 0.5, 0.2168], ["C", 0.5, 0.8333, 0.2168], ["C", 0.5, 0.3333, 0.2168], ["C", 0.6667, 0.6667, 0.2168], ["C", 0.8333, 0.0, 0.2168], ["C", 0.6667, 0.1667, 0.2168], ["C", 0.8333, 0.5, 0.2168], ["C", 0.0, 0.8333, 0.2168], ["C", 0.0, 0.3333, 0.2168], ["H", 0.1667, 0.6667, 0.2385], ["H", 0.3333, 0.0, 0.2385], ["H", 0.1667, 0.1667, 0.2385], ["H", 0.3333, 0.5, 0.2385], ["H", 0.5, 0.8333, 0.2385], ["H", 0.5, 0.3333, 0.2385], ["H", 0.6667, 0.6667, 0.2385], ["H", 0.8333, 0.0, 0.2385], ["H", 0.6667, 0.1667, 0.2385], ["H", 0.8333, 0.5, 0.2385], ["H", 0.0, 0.8333, 0.2385], ["H", 0.0, 0.3333, 0.2385], ["Ba", 0.4513, 0.2091, 0.6249], ["O", 0.9575, 0.8939, 0.8093], ["O", 0.6048, 0.2974, 0.8364], ["O", 0.3389, 0.4061, 0.6967], ["Ba", 0.78, 0.9438, 0.9336], ["Ba", 0.4841, 0.8475, 0.6258], ["O", 0.6227, 0.7845, 0.6619], ["O", 0.8237, 0.2276, 0.724], ["B", 0.171, 0.4639, 0.8357], ["Ba", 0.8975, 0.0493, 0.6234], ["O", 0.4619, 0.4842, 0.9667], ["Ba", 0.6166, 0.1465, 0.6855], ["B", 0.6673, 0.1589, 0.5981], ["O", 0.9827, 0.9386, 0.7017], ["O", 0.3093, 0.6593, 0.5873], ["O", 0.6766, 0.3393, 0.9647], ["O", 0.1862, 0.1048, 0.7539], ["O", 0.4902, 0.3983, 0.6613], ["Ba", 0.9224, 0.5536, 0.8649], ["Ba", 0.1192, 0.8014, 0.6442], ["B", 0.1627, 0.0134, 0.5975], ["Ba", 0.9424, 0.917, 0.8656], ["O", 0.8244, 0.6713, 0.9667], ["O", 0.8189, 0.736, 0.9019], ["Ba", 0.9344, 0.3561, 0.7761], ["B", 0.853, 0.1582, 0.8862], ["O", 0.0538, 0.4576, 0.8284], ["Ba", 0.1967, 0.2259, 0.9369], ["O", 0.6702, 0.2994, 0.5891], ["O", 0.1517, 0.5977, 0.7545], ["O", 0.0493, 0.7525, 0.7533], ["O", 0.8519, 0.6601, 0.5892], ["Ba", 0.9363, 0.3663, 0.9347], ["Ba", 0.5552, 0.0564, 0.8624], ["O", 0.8083, 0.6767, 0.834], ["B", 0.1677, 0.7383, 0.7556], ["O", 0.4782, 0.2713, 0.7946], ["Ba", 0.7682, 0.6976, 0.6908], ["Ba", 0.5395, 0.4994, 0.8248], ["B", 0.2549, 0.5504, 0.7593], ["O", 0.7685, 0.0248, 0.8737], ["O", 0.9763, 0.182, 0.9], ["Ba", 0.2599, 0.3966, 0.6318], ["O", 0.1741, 0.8758, 0.5893], ["O", 0.6615, 0.1468, 0.6275], ["O", 0.2944, 0.1396, 0.5856], ["Ba", 0.229, 0.9754, 0.7144], ["O", 0.0283, 0.5493, 0.9681], ["O", 0.5037, 0.9717, 0.9682], ["O", 0.5116, 0.0759, 0.8105], ["O", 0.3037, 0.8557, 0.7588], ["Ba", 0.8923, 0.4128, 0.6313], ["Ba", 0.5437, 0.8782, 0.7784], ["O", 0.0062, 0.0036, 0.9638], ["O", 0.6289, 0.9785, 0.7261], ["Ba", 0.3247, 0.6997, 0.9485], ["O", 0.3796, 0.9148, 0.6744], ["O", 0.4468, 0.2553, 0.7019], ["O", 0.617, 0.7903, 0.9672], ["O", 0.0282, 0.9975, 0.5862], ["O", 0.0059, 0.2675, 0.6551], ["B", 0.8253, 0.7689, 0.8123], ["Ba", 0.0473, 0.2104, 0.7007], ["O", 0.6679, 0.8358, 0.5911], ["O", 0.1945, 0.4172, 0.7709], ["Ba", 0.0308, 0.7947, 0.9356], ["B", 0.7498, 0.0965, 0.7372], ["Ba", 0.2329, 0.9947, 0.7945], ["O", 0.3414, 0.1606, 0.9658], ["O", 0.184, 0.6032, 0.628], ["B", 0.2188, 0.7886, 0.8915], ["B", 0.426, 0.3541, 0.6864], ["O", 0.2878, 0.4731, 0.8432], ["Ba", 0.4367, 0.7354, 0.6991], ["O", 0.7077, 0.7371, 0.7956], ["O", 0.1594, 0.3707, 0.9666], ["Ba", 0.9169, 0.9119, 0.7562], ["Ba", 0.3879, 0.3532, 0.7504], ["O", 0.4795, 0.4725, 0.5906], ["O", 0.7992, 0.2547, 0.8873], ["O", 0.5298, 0.0351, 0.5872], ["Ba", 0.676, 0.6309, 0.6223], ["O", 0.1378, 0.6509, 0.9034], ["O", 0.3957, 0.63, 0.7517], ["Ba", 0.5011, 0.1201, 0.9361], ["O", 0.8277, 0.1579, 0.9652], ["O", 0.3575, 0.8844, 0.9012], ["B", 0.5365, 0.2172, 0.8135], ["O", 0.1501, 0.8299, 0.8726], ["O", 0.7978, 0.0829, 0.7626], ["B", 0.1773, 0.5961, 0.6005], ["O", 0.0437, 0.5279, 0.5877], ["O", 0.212, 0.8397, 0.9685], ["O", 0.166, 0.0366, 0.626], ["O", 0.8706, 0.6155, 0.6577], ["Ba", 0.6433, 0.5276, 0.9346], ["O", 0.1392, 0.3153, 0.5889], ["O", 0.8016, 0.1679, 0.5878]]}, "definitions": "The barrier for holes is the channel's valence edge less the insulator's, and that for electrons is the insulator's conduction edge less the channel's. By our own rule, the glass's valence edge passes over one filled level for every 20 anions, which in oxides usually puts it 0.2 to 0.7 eV under the highest, and with nitrogen can put it further. Its conduction edge passes over up to as many empty levels that are spread over fewer than ten atoms.", "run_times": ["r²SCAN and HSE06 on the channel's crystal (8 atoms): 8 s on 16 vCPUs (Intel Xeon).", "melt, quench and vibrations of the glass with PET-MAD, 6 runs (101 atoms): 914 to 1,956 s each on 4 vCPUs (AMD EPYC, Intel Xeon).", "r²SCAN relaxation of the glass in the DFT code, 6 runs (101 atoms): 551 to 1,514 s each on 16 vCPUs (Intel Xeon).", "levels of the glass in the DFT code, once with HSE06 and twice with dielectric-dependent PBE0, 6 runs (101 atoms): 337 to 526 s each on 16 vCPUs (Intel Xeon).", "melt and quench of the insulator on the channel with PET-MAD, 10 runs (266 atoms): 547 to 7,737 s each on 16 vCPUs (AMD EPYC, Intel Xeon).", "r²SCAN relaxation of the stack in the DFT code, 10 runs (362 atoms): 236 to 728 s each on 16 vCPUs (Intel Xeon)."]}